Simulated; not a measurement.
{"formula": "Cs2Cd(SeO3)2", "space_group": "R-3m", "property": "band gap under pressure", "method": {"name": "r²SCAN, from cells of slightly less and more volume with the shape and atoms relaxed, at 0 K", "program": "dft", "known_error": "In our tests of r²SCAN on nine mostly stiff crystals without moments, the gap's dE/d ln V was on average 1.0 eV from the measured one and its dE/dP 7 meV per GPa, though a soft crystal's error per GPa can be many times that."}, "notes": ["The remaining notes are on the crystal's structure and ground state.", "The gap in r²SCAN is typically 20 to 30% too narrow, by our tests."], "caution": "Some of these results are doubtful; see the notes after them.", "values": {"gap_slope_with_pressure_meV_per_GPa": null, "gap_slope_with_log_volume_eV": null, "least_direct_gap_slope_with_log_volume_eV": -3.12, "hydrostatic_bulk_modulus_GPa": 39.9}, "structure": {"cell": {"a": 5.837, "c": 20.978}, "sites": [["Cs", "6c", 0, 0, 0.1993], ["Cd", "3a", 0, 0, 0], ["Se", "6c", 0, 0, 0.3694], ["O", "18h", 0.1527, 0.8473, 0.5962]], "relaxed_in": "r²SCAN", "starting_structure": "a measured one from the Crystallography Open Database"}, "ground_state": {"method": "r²SCAN", "program": "dft", "energy_above_hull_meV_per_atom": 0, "band_gap_eV": 4.36, "magnetic_order": "none"}, "notes_on_the_results": {"notes": ["With 2% less and more volume (steps of 0.02 in ln V), and the shape and atoms relaxed, the pressure changes by +0.87 and −0.72 GPa, which is a bulk modulus of 39.9 GPa. Each 1% of volume changes a by 0.18% and c by 0.64%.", "The r²SCAN gap changes by +62 meV when squeezed and by −84 meV when stretched. Those make no single slope, as the top of the valence bands moves to another k-point when squeezed. The squeezed side alone gives a dE/d ln V of −3.12 eV and the stretched side −4.20, and neither counts as a result.", "The least direct gap changes by +63 meV when squeezed and by −62 meV when stretched, so its dE/d ln V is −3.12 eV and its dE/dP is 78.3 meV per GPa."]}, "run_times": {"this_property": ["r²SCAN relaxation in a fixed cell, 7 runs (11 atoms, 196 k-points): from 10 s (3 steps) to 16 s (5 steps) on 16 vCPUs, summing to 85 s.", "r²SCAN single point with band energies, 3 runs (11 atoms): from 13 s (4×4×4 k-mesh, bands at 27 k-points) to 13 s (50 k-points, bands at 28 k-points) on 4 vCPUs (AMD EPYC), summing to 39 s.", "Together these used 25 vCPU-minutes."]}}